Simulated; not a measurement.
{"formula": "Na2NpTeO7", "space_group": "Ama2", "property": "relaxed structure and formation energy", "method": {"name": "r²SCAN", "program": "dft", "known_error": "On compounds of Pa to Cm in our tests, with or without rVV10, it missed over 50 measured formation enthalpies by 0.07 to 0.08 eV per atom and 147 volumes by 2.2% on average."}, "notes": ["A learned potential took the relaxation's first steps, and DFT finished it. No distortion of lower symmetry was looked for, except any that an order of spins or orbitals brings, so the crystal may be unstable against one.", "The values with spin–orbit coupling rest on a further run, with no atom moved and the spins started along c. All the others leave it out. With Pa to Cm we haven't tested the coupling's effect on the formation energy against measurement, and it can differ much between functionals and between programs.", "The hull is built from a list of measured and predicted phases of these elements, in the same method. Most of those were relaxed by a learned potential and then loosely by DFT, which in a few left the potential's cell as it was.", "In our tests the cohesive energies of Th to Cm missed by up to 1 eV per atom.", "A label such as Na1 counts that element's sites, in the structure's order.", "The formation energy is relative to bcc Na, α-Np, trigonal Te and O₂ molecules.", "Our list of phases has no other structure of this formula, so none was compared.", "A partly filled 5f shell has several states in r²SCAN, and a calculation can end in one that is up to 0.1 eV per atom above the lowest, with another gap and another ranking of the magnetic orders.", "The moments on neptunium are the spins alone, without the orbital moment, which opposes the spin and is usually as large or larger. The real moments on neptunium, and their order, may be quite different, or they may vanish.", "Neptunium has no stable isotope, so this crystal is radioactive.", "With spin–orbit coupling a gap in r²SCAN is usually too narrow, so it needn't be nearer the real one than the gap without.", "r²SCAN can choose the wrong magnetic order, or give one to a crystal that really has none."], "caution": "Some of these results are doubtful; see the notes after them.", "structure": {"cell": {"a": 7.505, "b": 10.394, "c": 7.507}, "sites": [["Na", "4a", 0, 0, 0], ["Na", "4b", 0.25, 0.23, 0.2677], ["Np", "4b", 0.25, 0.2397, 0.7554], ["Te", "4a", 0, 0, 0.5242], ["O", "4b", 0.25, 0.0533, 0.529], ["O", "4b", 0.25, 0.1512, 0.9673], ["O", "4b", 0.25, 0.3285, 0.5466], ["O", "8c", 0.0168, 0.3711, 0.2017], ["O", "8c", 0.0454, 0.3785, 0.84]], "relaxed_in": "r²SCAN", "before_relaxation": {"source": "a guess, made by putting other elements into another crystal's structure, and relaxing or resizing it with learned potentials", "space_group": "Ama2", "cell": {"a": 7.486, "b": 10.31, "c": 7.574}, "sites": [["Na", "4a", 0, 0, 0], ["Na", "4b", 0.25, 0.2292, 0.2777], ["Np", "4b", 0.25, 0.2403, 0.7681], ["Te", "4a", 0, 0, 0.5359], ["O", "4b", 0.25, 0.0529, 0.5394], ["O", "4b", 0.25, 0.1503, 0.9793], ["O", "4b", 0.25, 0.3293, 0.5587], ["O", "8c", 0.0181, 0.3711, 0.2132], ["O", "8c", 0.044, 0.3775, 0.8531]]}}, "values": {"formation_energy_eV_per_atom": -2.15, "energy_above_hull_meV_per_atom": 0, "cohesive_energy_eV_per_atom": 4.76, "band_gap_eV": 1.53, "gap_is_direct": true, "least_direct_gap_eV": 1.53, "density_g_per_cm3": 5.93, "volume_Å3_per_atom": 13.31, "magnetic_order": "antiferromagnetic", "kind_of_order_is_decided_in_this_method": false, "net_moment_μB_per_formula_unit": 0.0, "formation_energy_with_spin_orbit_eV_per_atom": -2.16, "band_gap_with_spin_orbit_eV": 1.13, "dimensions_of_bonding": 3, "is_polar": true, "nearest_neighbours_Å": {"Np–O": 1.82, "Te–O": 1.89, "Na–O": 2.33}, "neighbours": {"Na1": "8 O (2 at 2.46, 4 at 2.61 and 2 at 2.87 Å)", "Na2": "7 O at 2.33 to 2.69 Å", "Np": "7 O (2 at 1.82 to 1.84 and 5 at 2.20 to 2.58 Å, the nearest two 180° apart)", "Te": "6 O (2 at 1.89, 2 at 1.90 and 2 at 1.96 Å) [TeO₆ octahedron, angles 81 to 97°]", "O1": "2 Te at 1.96 Å (147° apart), 1 Np at 2.58 Å and 1 Na at 2.69 Å", "O2": "1 Np at 1.84 Å and 3 Na (1 at 2.40 and 2 at 2.46 Å)", "O3": "1 Np at 1.82 Å and 3 Na (1 at 2.33 and 2 at 2.61 Å)", "O4": "1 Te at 1.89 Å, 2 Na at 2.34 and 2.61 Å and 1 Np at 2.34 Å", "O5": "1 Te at 1.90 Å, 1 Np at 2.20 Å and 2 Na at 2.55 and 2.87 Å"}, "shortest_distances_of_other_pairs_Å": {"Na–Np": 3.62, "Na–Na": 3.64}, "lowest_mixture_of_other_formulas": [{"formula": "Na2Np2O7", "space_group": "C2/m", "share_of_atoms": 0.5, "formation_energy_eV_per_atom": -2.841, "structure_is_by_analogy": true}, {"formula": "Na2Te2O7", "space_group": "Imma", "share_of_atoms": 0.5, "formation_energy_eV_per_atom": -1.382, "structure_is_from": "the Materials Project"}], "energy_above_that_mixture_meV_per_atom": -39}, "notes_on_the_results": {"notes": ["The lowest orders that were compared lie within 1 meV per magnetic atom of each other, so in this method the crystal would order only below about 10 K, if at all, unless other pairs of spins couple more strongly.", "Through its 8 O, Na1 shares edges with 6 Na, 4 Np and 2 Te. Through its 7 O, Na2 shares edges with 4 Na, 3 Np and 2 Te, and corners with 1 Np and 2 Te. Through its 7 O, Np shares edges with 7 Na and 2 Te, and corners with 1 Na and 2 Te. Through its 6 O, Te shares edges with 4 Na and 2 Np, and corners with 2 Na, 2 Np and 2 Te (Te–O–Te 147°).", "The relaxed crystal is itself among the listed phases, one built by analogy with a form of Na₂UTeO₇.", "The magnetic order is undecided, since the lowest states are too close to rank with confidence.", "The gap depends on the order: in r²SCAN and on the same k-points, another state, with a net moment of 1.0 μB per formula unit, has a gap that is 0.06 eV narrower.", "The band gap is direct, at the zone-boundary point k = (0.5, 0, 0). The valence bands are as high at the zone-boundary point k = (0, 0.5, 0.5), to within 0.01 eV. r²SCAN puts the filled 5f levels of neptunium too high and the empty ones too low, so the real gap may be much wider than r²SCAN's, as it was by 1.5 to 2 eV in our tests of three dioxides. Here k is in the reciprocal axes of the conventional cell."]}, "run_times": {"relaxation_and_ground_state": ["The learned potential PET-OMat, first guess at the structure, which DFT may not use (22 atoms): 13 s on 4 vCPUs (AMD EPYC).", "r²SCAN single point, 6 runs (22 atoms): from 15 s (36 k-points, light settings) to 76 s (36 k-points, spin-polarised, light settings) on 4 vCPUs, summing to 4.2 min.", "r²SCAN single point, 16 runs (spin-polarised): from 31 s (22 atoms, 36 k-points, light settings) to 3.5 min (44 atoms, 24 k-points, light settings) on 16 vCPUs, summing to 21 min.", "r²SCAN relaxation (22 atoms, 36 k-points, spin-polarised, 8 steps): 55 s on 16 vCPUs (AMD EPYC).", "r²SCAN single point with band energies, 3 runs (22 atoms, spin-polarised): from 35 s (3×3×3 k-mesh, bands at 16 k-points) to 3.9 min (128 k-points, bands at 85 k-points) on 16 vCPUs (Intel Xeon), summing to 7.3 min.", "r²SCAN+SOC single point with band energies, 2 runs (22 atoms, 3×3×3 k-mesh): 3.2 min (bands at 16 k-points) and 13 min (with a search for the band edges over many further k-points) on 16 vCPUs (Intel Xeon).", "Together these used 12 vCPU-hours."]}}